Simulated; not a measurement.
{"material": "amorphous Al₅₁Hf₂₆Si₂₃ oxynitride with 30% N", "family": "amorphous high-κ oxides", "design": {"base": "Al", "second": "Si", "second_percent": 23, "third": "Hf", "third_percent": 26, "fourth": null, "fourth_percent": 0, "nitrogen": 30}, "nominal_atomic_percent": {"Al": 20.26, "Hf": 10.33, "N": 18.08, "O": 42.19, "Si": 9.14}, "method": "One cell of this glass, which learned potentials quenched from the melt and DFT then relaxed. One cell's values scatter about the glass's. Springs kept the hot anions from pairing. So fast a quench leaves more disorder than a real glass has, and the composition may really crystallise or unmix. VASP then calculated the cells in r²SCAN+rVV10 at one k-point, without spin. A cell counts as relaxed if no force is over 0.15 eV/Å. A learned potential proposes how the ions follow a strain or a field, and directions in which it slides are pinned. That can leave one cell's modulus a fifth too high. The moduli are Voigt's averages, an upper bound. Neighbours are counted within 1.32 times the cation's usual distance to its three nearest anions, and their means are over the cations. The mean bond length averages each kind of bond's median. The formation energy is from the elements' crystals and molecules, whose runs had their own cutoff and k-meshes, with no correction. The electrons' responses are plain r²SCAN's. The spectrum is of independent electrons on a finer mesh, with the empty bands raised by HSE06's shift. Tauc's line is fitted where α is 30,000 to 200,000 per cm, and no gap is given where it ends well below the cells' lowest transitions. The index is at 633 nm, from ε∞ in a finite field, with that spectrum's dispersion.", "check_against_measurements": {"summary": "Against measurements on dense films and bulk glasses of oxides and oxynitrides, this method's mean error, and its root-mean-square error in a change, were: density 1% low and 5% (45 cases); Young's modulus 18% low and 21% (29 cases); index 1% high and 3% (34 cases); dielectric constant κ 3% low and 37% (76 cases); Tauc gap 13% low and 23% (31 cases, and 1 with no value). Over amorphous materials of all sorts, they were 1% high and 2% for 50 bond lengths, and 1% high and 13% for 53 coordination numbers. No formation energy or thermal conductivity was compared.", "properties": {"density": {"bar": "met", "least_change_taken_as_resolved": "12%"}, "Young's modulus": {"bar": "missed, with an error in a change of 21% (23% among films), against a bar of 11% and 64% for predicting no change", "least_change_taken_as_resolved": "26%"}, "refractive index": {"bar": "missed, with an error in a change of 4.1% among films, against a bar of 3.5% and 19% for predicting no change", "least_change_taken_as_resolved": "7%"}, "dielectric constant κ": {"bar": "missed, with an error in a change of 37% (45% among films), against a bar of 15% and 90% for predicting no change", "least_change_taken_as_resolved": "57%"}, "Tauc gap": {"bar": "missed, with an error in a change of 23%, against a bar of 9% and 39% for predicting no change", "least_change_taken_as_resolved": "26%"}, "mean bond length": {"bar": "missed, with an error in a change of 2.7% among films, against a bar of 2% and 22% for predicting no change", "least_change_taken_as_resolved": "4%"}, "mean coordination number": {"bar": "missed, with an error in a change of 13% (15% among films), against a bar of 10% and 69% for predicting no change", "least_change_taken_as_resolved": "17%"}}}, "atoms_in_the_cell": {"Al": 20, "Hf": 10, "N": 18, "O": 41, "Si": 9}, "density_g_per_cm3": 4.995, "youngs_modulus_gpa": 161.534, "mean_coordination": 4.744, "mean_bond_length_angstrom": 1.91, "formation_energy_ev_per_atom": -2.656, "static_dielectric_constant": 10.531, "refractive_index": 1.91, "tauc_gap_ev": 4.491, "bulk_modulus_gpa": 129.089, "shear_modulus_gpa": 62.54, "electronic_dielectric_constant": 3.546, "hse06_gap_between_levels_at_gamma_ev": 4.469, "failures": [], "structure_from_the_learned_potential": {"cubic_cell_side_angstrom": 10.508, "positions_angstrom": {"Al": [[3.594, 6.206, 8.448], [6.573, 5.903, 2.81], [8.346, 9.875, 9.005], [3.407, 0.207, 9.702], [0.342, 3.384, 3.034], [1.88, 8.908, 3.195], [9.719, 9.937, 1.504], [1.871, 8.111, 0.693], [7.877, 3.278, 3.771], [5.634, 4.027, 7.217], [3.643, 6.4, 2.832], [9.669, 7.495, 10.507], [4.883, 8.325, 9.988], [9.94, 3.674, 6.382], [5.767, 2.944, 1.703], [0.799, 1.868, 0.246], [4.549, 6.376, 5.512], [5.994, 0.298, 0.246], [8.737, 4.722, 1.067], [8.252, 1.815, 0.436]], "Hf": [[5.785, 9.092, 7.336], [2.995, 1.14, 2.118], [2.331, 3.569, 8.125], [8.206, 6.021, 5.641], [2.772, 8.698, 6.479], [0.578, 1.037, 7.585], [7.458, 1.549, 6.447], [1.47, 5.869, 5.099], [4.503, 3.469, 4.29], [0.269, 6.105, 7.982]], "N": [[6.862, 5.412, 8.965], [6.274, 4.058, 3.203], [7.391, 10.264, 7.284], [7.552, 1.602, 4.425], [0.957, 2.454, 9.049], [4.257, 10.449, 6.194], [4.771, 8.202, 5.535], [9.147, 4.792, 7.696], [8.475, 3.482, 10.262], [6.89, 1.437, 1.694], [3.556, 5.319, 4.278], [10.095, 10.06, 8.499], [5.117, 2.58, 6.151], [0.823, 7.759, 9.802], [5.24, 7.134, 2.691], [6.131, 9.838, 3.643], [1.094, 4.497, 6.661], [3.732, 9.575, 3.121]], "O": [[3.312, 8.9, 0.115], [1.904, 7.974, 4.718], [8.626, 4.052, 5.194], [8.67, 10.149, 2.831], [8.858, 9.034, 0.208], [2.398, 2.127, 6.593], [7.214, 7.334, 6.922], [2.021, 5.488, 8.94], [3.804, 1.66, 8.479], [10.105, 6.52, 5.872], [7.059, 3.114, 7.843], [5.088, 10.027, 9.179], [0.801, 4.942, 3.588], [2.016, 0.614, 0.348], [7.481, 0.671, 9.821], [2.342, 7.234, 2.146], [4.186, 2.758, 2.414], [1.345, 2.638, 1.778], [3.094, 6.496, 6.607], [9.819, 1.075, 0.786], [4.723, 6.44, 10.211], [6.666, 8.165, 9.179], [1.317, 0.054, 5.833], [1.406, 0.194, 3.311], [1.028, 7.981, 7.322], [9.018, 7.17, 8.834], [4.148, 7.9, 8.251], [4.406, 0.962, 0.61], [4.243, 4.566, 8.13], [9.465, 2.0, 6.842], [9.114, 3.623, 2.48], [0.67, 8.942, 1.784], [0.383, 2.344, 4.506], [9.77, 6.038, 0.856], [2.98, 1.835, 4.207], [7.846, 6.459, 3.83], [7.095, 5.692, 1.093], [2.195, 9.95, 8.337], [5.798, 9.133, 0.972], [5.89, 5.272, 5.952], [5.438, 3.875, 0.265]], "Si": [[3.951, 1.523, 6.839], [5.264, 8.829, 2.489], [4.73, 9.694, 4.65], [7.457, 6.922, 8.48], [7.341, 0.48, 3.177], [1.519, 1.175, 4.642], [0.844, 8.97, 8.646], [5.939, 5.341, 10.417], [8.048, 4.105, 8.767]]}}, "structure_relaxed_by_dft": {"cubic_cell_side_angstrom": 10.503, "positions_angstrom": {"Al": [[3.588, 6.202, 8.44], [6.572, 5.91, 2.802], [8.338, 9.872, 8.997], [3.403, 0.204, 9.699], [0.346, 3.384, 3.041], [1.876, 8.902, 3.187], [9.715, 9.935, 1.508], [1.878, 8.112, 0.684], [7.873, 3.284, 3.769], [5.631, 4.019, 7.219], [3.629, 6.38, 2.823], [9.67, 7.496, 0.008], [4.884, 8.324, 9.975], [9.931, 3.673, 6.377], [5.759, 2.939, 1.699], [0.795, 1.872, 0.25], [4.552, 6.37, 5.516], [5.988, 0.298, 0.237], [8.74, 4.717, 1.07], [8.249, 1.813, 0.439]], "Hf": [[5.793, 9.077, 7.325], [2.992, 1.141, 2.117], [2.334, 3.571, 8.132], [8.207, 6.026, 5.631], [2.762, 8.699, 6.474], [0.581, 1.046, 7.579], [7.452, 1.553, 6.444], [1.465, 5.873, 5.108], [4.512, 3.465, 4.294], [0.269, 6.104, 7.993]], "N": [[6.855, 5.41, 8.964], [6.275, 4.065, 3.189], [7.399, 10.26, 7.274], [7.536, 1.608, 4.422], [0.944, 2.471, 9.05], [4.248, 10.434, 6.196], [4.763, 8.196, 5.542], [9.128, 4.794, 7.677], [8.464, 3.48, 10.26], [6.883, 1.43, 1.694], [3.564, 5.31, 4.279], [10.088, 10.062, 8.494], [5.109, 2.57, 6.157], [0.825, 7.753, 9.79], [5.227, 7.128, 2.681], [6.123, 9.834, 3.631], [1.095, 4.491, 6.663], [3.725, 9.565, 3.114]], "O": [[3.311, 8.905, 0.102], [1.903, 7.974, 4.712], [8.626, 4.055, 5.185], [8.668, 10.144, 2.838], [8.855, 9.032, 0.211], [2.377, 2.115, 6.601], [7.211, 7.328, 6.92], [2.023, 5.485, 8.945], [3.791, 1.657, 8.481], [10.105, 6.518, 5.887], [7.055, 3.11, 7.842], [5.088, 10.026, 9.172], [0.816, 4.943, 3.585], [2.014, 0.619, 0.341], [7.478, 0.672, 9.82], [2.343, 7.239, 2.136], [4.193, 2.744, 2.428], [1.35, 2.636, 1.784], [3.085, 6.488, 6.598], [9.813, 1.074, 0.794], [4.725, 6.449, 10.203], [6.673, 8.171, 9.172], [1.324, 0.043, 5.84], [1.409, 0.192, 3.316], [1.03, 7.977, 7.316], [9.022, 7.154, 8.838], [4.157, 7.892, 8.238], [4.404, 0.961, 0.616], [4.249, 4.57, 8.126], [9.454, 1.996, 6.845], [9.116, 3.622, 2.482], [0.672, 8.945, 1.772], [0.391, 2.347, 4.513], [9.776, 6.03, 0.847], [2.992, 1.828, 4.216], [7.846, 6.462, 3.818], [7.095, 5.687, 1.089], [2.188, 9.952, 8.332], [5.801, 9.127, 0.961], [5.896, 5.261, 5.95], [5.413, 3.88, 0.27]], "Si": [[3.943, 1.517, 6.838], [5.255, 8.82, 2.474], [4.728, 9.682, 4.643], [7.458, 6.916, 8.48], [7.336, 0.481, 3.174], [1.525, 1.171, 4.651], [0.836, 8.969, 8.641], [5.933, 5.341, 10.412], [8.045, 4.104, 8.758]]}}, "run_times": ["melt and quench on the learned potential PET-MAD-S 1.6 (with VASP's single points, to correct its pressure), 6 runs (96 to 101 atoms): 5,581 to 11,762 s each on 4 vCPUs (AMD EPYC).", "r²SCAN+rVV10 relaxation in VASP, 6 runs (96 to 101 atoms): 353 to 1,009 s each on 16 vCPUs (AMD EPYC).", "r²SCAN response to a field in VASP, 4 runs (98 to 101 atoms): 627 to 1,714 s each on 16 vCPUs (AMD EPYC, Intel Xeon).", "r²SCAN+rVV10 force constants in VASP, 4 runs (98 to 101 atoms): 381 to 1,516 s each on 16 vCPUs (AMD EPYC, Intel Xeon).", "r²SCAN+rVV10 elastic constants in VASP, 6 runs (96 to 101 atoms): 747 to 1,277 s each on 16 vCPUs (AMD EPYC).", "HSE06 levels in VASP, 4 runs (98 to 101 atoms): 144 to 280 s each on 16 vCPUs (AMD EPYC).", "r²SCAN optical spectrum in VASP, 4 runs (98 to 101 atoms): 583 to 911 s each on 16 vCPUs (AMD EPYC)."]}